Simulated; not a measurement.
{"formula": "Ba4LaS5", "space_group": "I4/m", "property": "Bader charges", "method": {"name": "r²SCAN+rVV10, with Bader's analysis of the density", "program": "our DFT code", "known_error": "In our tests on over 100 crystals, our DFT code's and VASP's mean charges of an element differed by 0.01 e in the median, and by about 0.3 e at most, in perchlorates, where our DFT code's match a calculation with all the electrons."}, "notes": ["A Bader charge is not an oxidation state: in a salt it's usually smaller, and in an alloy it also counts how the atoms share the space.", "Our own script averages the atoms' charges, and gives any maximum of the density on a bond between two like atoms of a non-metal or metalloid to those atoms.", "Electrons between the atoms, as in an electride, count as an atom's unless the density has a maximum there."], "values": {"mean_charges_e": {"Ba": 1.39, "La": 1.84, "S": -1.48}, "mean_basin_volumes_Å3": {"Ba": 27.5, "La": 23.4, "S": 34.7}}, "structure": {"cell": {"a": 9.897, "c": 6.265}, "sites": [["Ba", "8h", 0.1992, 0.4036, 0], ["La", "2a", 0, 0, 0], ["S", "2b", 0, 0, 0.5], ["S", "8h", 0.095, 0.7177, 0]], "relaxed_in": "r²SCAN+rVV10", "starting_structure": "a calculated one from the Alexandria database"}, "ground_state": {"method": "r²SCAN+rVV10", "program": "our DFT code", "energy_above_hull_meV_per_atom": 32, "magnetic_order": "none"}, "run_times": {"this_property": ["Our DFT code, r²SCAN+rVV10 single point with Bader charges (10 atoms, 320 k-points): 12 s on 16 vCPUs (AMD EPYC)."]}}